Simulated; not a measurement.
{"formula": "FeIrAl2", "space_group": "P4/mmm", "property": "orbital make-up of the electronic states", "method": {"name": "r²SCAN, with Löwdin's projections of the states", "program": "our DFT code", "known_error": "In our tests on 61 crystals, our DFT code and VASP agreed within 0.05 eV on a centre and 1 point on a share nine times in ten, but another choice of orbitals often changes a share by 10 to 60% of itself, and typically moves a centre by 0.1 eV, or by 0.3 for an early metal's d and 0.7 for a metal's p."}, "notes": ["Our DFT code projects the states on free atoms' orbitals, made orthogonal by Löwdin's method, and our own script averages over energy, so counts and shares are approximate.", "A shell's centre is the mean energy of the middle 80% of its filled states, over all its element's atoms, and its marks are the means around their 10% and 90% points. Its count includes its share of the bonds, so a formally empty shell has one too.", "Energies are from the Fermi level, and states are counted down to −12 eV, or −17 for Al 3p. A shell may have gaps between its marks, so its centre is a mean and needn't be a level. Weight in a distant band can pull a mark far out, and the centre too.", "Densities of states are of both spins, and are converged to about 5%, except beside narrow peaks and in dips. Those at the Fermi level are averaged over about 0.1 eV, so beside a steep edge they take in its tail.", "The rest of the states lies in shells that aren't named, such as most elements' outer s, or in no orbital, as between the atoms. Most metals' empty p shells aren't projected on, so their neighbours' counts and shares take in part of that weight.", "These states are calculated without spin–orbit coupling, which would split Ir 5d.", "The remaining notes are on the crystal's structure and ground state.", "r²SCAN puts the magnetic metals Cr, Fe and Co too low in energy beside many of their compounds, so one that has been made can seem unstable, most of all where that element is among its competing phases.", "r²SCAN can give a metal moments that are too large, or that the real one lacks, and can choose the wrong order."], "caution": "The crystal's structure or ground state is in some doubt; see the notes after the results.", "structure": {"cell": {"a": 2.892, "c": 6.258}, "sites": [["Fe", "1a", 0, 0, 0], ["Ir", "1b", 0, 0, 0.5], ["Al", "2h", 0.5, 0.5, 0.2498]], "relaxed_in": "r²SCAN", "starting_structure": "a calculated one from the Alexandria database"}, "values": {"filled_shells": {"Fe 3d": {"electrons_per_atom": 6.9, "centre_eV": -2.18, "lower_mark_eV": -4.2, "upper_mark_eV": -0.7}, "Ir 5d": {"electrons_per_atom": 8.2, "centre_eV": -3.53, "lower_mark_eV": -6.3, "upper_mark_eV": -1.4}, "Al 3p": {"electrons_per_atom": 2.3, "centre_eV": -4.54, "lower_mark_eV": -8.4, "upper_mark_eV": -1.3}}, "states_at_the_fermi_level_per_eV_per_atom": 0.15, "mean_states_per_eV_per_atom_in_ranges_from_the_fermi_level": {"−1.5 to 0 eV": 0.7, "−0.3 to 0 eV": 0.22, "0 to 0.3 eV": 0.15, "0 to 1.5 eV": 0.37}, "shares_at_the_fermi_level_percent": {"Fe 3d": 53, "Al 3p": 21, "Ir 5d": 16, "the rest": 10}, "states_at_the_fermi_level_per_eV_per_atom_of_its_element": {"Fe 3d": 0.33, "Ir 5d": 0.098, "Al 3p": 0.064}}, "ground_state": {"method": "r²SCAN", "program": "our DFT code", "energy_above_hull_meV_per_atom": 61, "magnetic_order": "antiferromagnetic"}, "notes_on_the_results": {"notes": ["Within 1.5 eV of the Fermi level the density of states, per eV and atom and averaged over about 0.1 eV, is highest (1.19) at −1.10 eV. It stays above half of that from −1.43 to −0.53 eV. Within 1.5 eV of the Fermi level it is lowest (0.14) at +0.10 eV.", "The remaining notes are on the crystal's structure and ground state.", "Another structure of this formula, one from the Materials Project in space group Fm-3m, lies 21 meV per atom below the crystal."]}, "run_times": {"this_property": ["Our DFT code, r²SCAN single point with density of states (8 atoms, 486 k-points, 2,816-point k-mesh for the density of states, spin-polarised): 23 s on 16 vCPUs (AMD EPYC)."]}}